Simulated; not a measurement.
{"formula": "ScHfPt4Al2", "space_group": "P-6m2", "property": "orbital make-up of the electronic states", "method": {"name": "r²SCAN, with Löwdin's projections of the states", "program": "our DFT code", "known_error": "In our tests on 61 crystals, our DFT code and VASP agreed within 0.05 eV on a centre and 1 point on a share nine times in ten, but another choice of orbitals often changes a share by 10 to 60% of itself, and typically moves a centre by 0.1 eV, or by 0.3 for an early metal's d and 0.7 for a metal's p."}, "notes": ["Our DFT code projects the states on free atoms' orbitals, made orthogonal by Löwdin's method, and our own script averages over energy, so counts and shares are approximate.", "A shell's centre is the mean energy of the middle 80% of its filled states, over all its element's atoms, and its marks are the means around their 10% and 90% points. Its count includes its share of the bonds, so a formally empty shell has one too.", "Energies are from the Fermi level, and states are counted down to −12 eV, or −17 for Sc 3d, Hf 5d and Al 3p. A shell may have gaps between its marks, so its centre is a mean and needn't be a level. Weight in a distant band can pull a mark far out, and the centre too.", "Densities of states are of both spins, and are converged to about 5%, except beside narrow peaks and in dips. Those at the Fermi level are averaged over about 0.1 eV, so beside a steep edge they take in its tail.", "The rest of the states lies in shells that aren't named, such as most elements' outer s, or in no orbital, as between the atoms. Most metals' empty p shells aren't projected on, so their neighbours' counts and shares take in part of that weight.", "The d shell of Sc is wide enough to take in part of the neighbours' states, so its weight in the filled states and at the Fermi level can be too high.", "These states are calculated without spin–orbit coupling, which would split Hf 5d and Pt 5d."], "structure": {"cell": {"a": 4.242, "c": 8.704}, "sites": [["Sc", "1a", 0, 0, 0], ["Hf", "1d", "1/3", "2/3", 0.5], ["Pt", "2g", 0, 0, 0.3405], ["Pt", "2h", "1/3", "2/3", 0.1639], ["Al", "2i", "2/3", "1/3", 0.2438]], "relaxed_in": "r²SCAN", "starting_structure": "a calculated one from the Open Quantum Materials Database"}, "values": {"filled_shells": {"Sc 3d": {"electrons_per_atom": 1.7, "centre_eV": -2.46, "lower_mark_eV": -5.9, "upper_mark_eV": -0.3}, "Hf 5d": {"electrons_per_atom": 2.8, "centre_eV": -3.11, "lower_mark_eV": -6.3, "upper_mark_eV": -0.4}, "Pt 5d": {"electrons_per_atom": 9.0, "centre_eV": -3.89, "lower_mark_eV": -5.7, "upper_mark_eV": -1.9}, "Al 3p": {"electrons_per_atom": 2.3, "centre_eV": -3.7, "lower_mark_eV": -6.9, "upper_mark_eV": -0.3}}, "states_at_the_fermi_level_per_eV_per_atom": 0.55, "mean_states_per_eV_per_atom_in_ranges_from_the_fermi_level": {"−1.5 to 0 eV": 0.46, "−0.3 to 0 eV": 0.54, "0 to 0.3 eV": 0.48, "0 to 1.5 eV": 0.32}, "shares_at_the_fermi_level_percent": {"Al 3p": 34, "Pt 5d": 17, "Hf 5d": 16, "Sc 3d": 16, "the rest": 18}, "states_at_the_fermi_level_per_eV_per_atom_of_its_element": {"Sc 3d": 0.69, "Hf 5d": 0.71, "Pt 5d": 0.18, "Al 3p": 0.74}}, "ground_state": {"method": "r²SCAN", "program": "our DFT code", "energy_above_hull_meV_per_atom": 10, "magnetic_order": "none"}, "notes_on_the_results": {"notes": ["Within 1.5 eV of the Fermi level the density of states, per eV and atom and averaged over about 0.1 eV, is highest (0.78) at the upper end of that range. Within 1.5 eV of the Fermi level it is lowest (0.14) at +1.10 eV."]}, "run_times": {"this_property": ["Our DFT code, r²SCAN single point with density of states (8 atoms, 400 k-points, 2,592-point k-mesh for the density of states): 74 s on 4 vCPUs (Intel Xeon)."]}}